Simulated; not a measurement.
{"formula": "ZrSe3", "space_group": "Cmcm", "property": "effective masses", "method": {"name": "r²SCAN+rVV10 without spin–orbit coupling or phonons, as the bare bands' conductivity masses, averaged over each edge's carriers at 300 K", "program": "The DFT code and BoltzTraP2 26.3.1"}, "notes": ["The layers lie in the ac plane.", "A carrier's mass is the harmonic mean over directions.", "The distance to the next band is the least at one k-point, among the states within 0.1 eV of the edge.", "Coordinates of k are in the reciprocal axes of the conventional cell."], "caution": "Some of these results are doubtful; see the notes after them.", "structure": {"cell": {"a": 5.436, "b": 19.131, "c": 3.763}, "sites": [["Zr", "4c", 0, 0.173, 0.25], ["Se", "4c", 0, 0.7232, 0.25], ["Se", "8g", 0.2162, 0.9121, 0.25]], "relaxed_in": "r²SCAN+rVV10", "starting_structure": "a calculated one from the Alexandria database"}, "values": {"electron_mass_mₑ": 0.37, "electron_masses_by_direction_mₑ": {"along a": 0.14, "along b": 2.0, "along c": 4.0}, "electron_mass_within_layers_mₑ": 0.27, "electron_density_of_states_mass_mₑ": 1.3, "effective_density_of_conduction_states_at_300_K_per_cm3": 3.5e+19, "conduction_bottom_at": "near k = (0.49, 0.08, 0)", "distance_to_the_next_conduction_band_eV": 0.23, "hole_mass_mₑ": 0.74, "hole_masses_by_direction_mₑ": {"along c": 0.35, "along a": 1.2, "along b": 3.0}, "hole_mass_within_layers_mₑ": 0.54, "hole_density_of_states_mass_mₑ": 1.3, "effective_density_of_valence_states_at_300_K_per_cm3": 3.9e+19, "valence_top_at": "zone-boundary point k = (0, 1, 0)", "distance_to_the_next_valence_band_eV": 0.0}, "ground_state": {"method": "r²SCAN+rVV10", "program": "dft", "energy_above_hull_meV_per_atom": 6, "magnetic_order": "none"}, "notes_on_the_results": {"notes": ["The gap of these bands, 0.56 eV, is well under HSE06's with spin–orbit coupling, 0.95, so a light band's mass is probably too light.", "The remaining notes are on the crystal's structure and ground state.", "The crystal lies 6 meV per atom above another structure of this formula, a measured one (COD 1538873) in space group P2_1/m.", "At its size, the gap in r²SCAN+rVV10 is typically 20 to 40% too narrow, by our tests, and can be under half the real one."], "on_the_method": {"known_error": "These bands' gap is far from HSE06's, which our tests don't cover, and a light band's mass can then be off by a factor of two or more."}}, "run_times": {"this_property": ["r²SCAN+rVV10 single point with band energies, 2 runs (8 atoms, 120 k-points): 10 s (bands at 1 k-point) and 15 s (bands at 60 k-points) on 4 vCPUs (AMD EPYC).", "r²SCAN+rVV10 single point with band energies, 5 runs (8 atoms, 120 k-points): from 8 s (bands at 183 k-points) to 11 s (bands at 320 k-points) on 16 vCPUs (AMD EPYC), summing to 46 s.", "BoltzTraP2, band interpolation and Boltzmann transport (8 atoms, 5 bands, 710 irreducible k-points): 30 s on 4 vCPUs (AMD EPYC).", "Together these used 16 vCPU-minutes."]}}